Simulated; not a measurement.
{"formula": "MgCoF5", "space_group": "P2_1/c", "property": "altermagnetism and spin splitting", "method": {"name": "r²SCAN+U (U = 2.3 eV on Co)", "program": "dft", "known_error": "Its classing of a given order agreed with a second analysis for all 137 antiferromagnets in our tests, so it is as sure as the calculated order and structure."}, "notes": ["In the calculated order, spins are opposed in all of the Co–Co pairs at 3.66 Å and in none at 5.06 Å. The real crystal's pattern can be another.", "The remaining notes are on the crystal's structure and ground state.", "In our tests on five chlorides and bromides, the gap in r²SCAN with a U was up to 1.5 eV too narrow. We have tested no fluoride, whose gap may be several eV too narrow.", "r²SCAN+U can choose the wrong magnetic order, or give one to a crystal that really has none."], "values": {"is_altermagnet": false, "largest_spin_moment_within_a_sphere_μB": 3.11, "best_other_order_less_best_altermagnet_meV_per_magnetic_atom": -1.1}, "structure": {"cell": {"a": 5.061, "b": 9.464, "c": 7.321, "beta": 109.31}, "sites": [["Mg", "4e", 0.0254, 0.0142, 0.2299], ["Co", "4e", 0.3943, 0.2416, 0.6234], ["F", "4e", 0.0882, 0.1172, 0.6021], ["F", "4e", 0.1412, 0.1081, 0.0081], ["F", "4e", 0.2938, 0.6405, 0.3378], ["F", "4e", 0.3284, 0.1769, 0.3557], ["F", "4e", 0.3641, 0.5967, 0.7704]], "relaxed_in": "r²SCAN+U (U = 2.3 eV on Co)", "starting_structure": "a calculated one from the Alexandria database"}, "ground_state": {"method": "r²SCAN+U", "program": "dft", "energy_above_hull_meV_per_atom": 48, "magnetic_order": "antiferromagnetic"}, "notes_on_the_results": {"notes": ["It isn't an altermagnet, since an inversion takes one spin's atoms to the other's, which makes the two spins' bands the same at every k-point. Of the orders that were searched, the best altermagnet lies 1.1 meV per Co higher. That compares the best order of each sort on the structure and k-points of the search's rougher runs, and so leaves out what each gains by relaxing.", "The remaining notes are on the crystal's structure and ground state.", "Another structure of this formula, one built by analogy with a form of ZnCoF₅, in space group P-1, lies 14 meV per atom below the crystal."]}}